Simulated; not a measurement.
{"formula": "NiSi", "space_group": "Pm-3m", "property": "relaxed structure and formation energy", "method": {"name": "r²SCAN", "program": "dft", "known_error": "On alloys and other crystals with few anions or none in our tests, it missed measured formation enthalpies by 0.05 eV per atom and volumes by 1.5% on average. Its competing phases and elements may have used one too. Put on one zero, their energies agreed within 0.13 meV per atom in nine of ten, but about one magnetic run in fifty ended in another state."}, "notes": ["A learned potential took the relaxation's first steps, and DFT finished it. No distortion of lower symmetry was looked for, except any that an order of spins or orbitals brings, so the crystal may be unstable against one.", "The hull is built from a list of measured and predicted phases of these elements, in the same method. Most of those were relaxed by a learned potential and then loosely by DFT, which in a few left the potential's cell as it was.", "In our tests the cohesive energies of 22 transition metals missed by 0.4 eV per atom on average, and a compound carries its elements' errors in proportion.", "The states at the Fermi level are averaged over about 0.1 eV.", "The formation energy is relative to ferromagnetic fcc Ni and diamond Si."], "values": {"formation_energy_eV_per_atom": -0.237, "energy_above_hull_meV_per_atom": 239, "cohesive_energy_eV_per_atom": 4.9, "band_gap_eV": 0.0, "states_at_fermi_level_per_eV_per_atom": 0.21, "unenhanced_sommerfeld_coefficient_mJ_per_K2_per_mol_of_atoms": 0.5, "density_g_per_cm3": 6.57, "volume_Å3_per_atom": 10.97, "magnetic_order": "none", "dimensions_of_bonding": 3, "is_polar": false, "nearest_neighbours_Å": {"Ni–Si": 2.42}, "neighbours": {"Ni": "8 Si at 2.42 Å and 6 Ni at 2.80 Å", "Si": "8 Ni at 2.42 Å and 6 Si at 2.80 Å"}, "lowest_mixture_of_other_formulas": [{"formula": "Ni3Si2", "space_group": "Cmcm", "share_of_atoms": 0.625, "formation_energy_eV_per_atom": -0.504, "structure_is_from": "the Materials Project"}, {"formula": "NiSi2", "space_group": "Fm-3m", "share_of_atoms": 0.375, "formation_energy_eV_per_atom": -0.351, "structure_is_from": "the Materials Project"}], "energy_above_that_mixture_meV_per_atom": 210}, "measured": ["Measured on NiSi (Pnma): Sommerfeld coefficient 0.865 mJ/(K² mol of atoms).", "Measured on NiSi (Pnma): band gap 0 eV (metallic, no gap).", "Measured on NiSi (Pnma): band gap 0 eV (a metal, no gap).", "Measured on NiSi (B31 (MnP type), Pnma): density 5.86 g/cm³.", "Measured on NiSi (orthorhombic, Pnma): density 5.92 g/cm³ (theoretical density).", "Measured on NiSi (Pnma): formation enthalpy -89.6 kJ/mol (298 K).", "Measured on NiSi (Pnma): formation enthalpy -20.6 kcal/mol (298 K).", "Measured on SiNi (Pnma): volume 12.09 Å³/atom (diffraction).", "Measured on SiNi (Pnma): volume 12.15 Å³/atom (diffraction)."], "structure": {"cell": {"a": 2.8}, "sites": [["Ni", "1a", 0, 0, 0], ["Si", "1b", 0.5, 0.5, 0.5]], "relaxed_in": "r²SCAN", "before_relaxation": {"source": "a calculated one from the Materials Cloud three-dimensional crystals database, as copied in the data set Massive Atomic Diversity", "space_group": "Pm-3m", "cell": {"a": 2.804}, "sites": [["Ni", "1a", 0, 0, 0], ["Si", "1b", 0.5, 0.5, 0.5]]}}, "notes_on_the_results": {"notes": ["The crystal lies 239 meV per atom above another structure of this formula, a measured one (COD 2300558) in space group Pnma. That structure has a formation energy of −0.475 eV per atom and 11.9 Å³ per atom, and is listed with 8 atoms in its primitive cell. On its own mesh of k-points, that structure's gap is zero in r²SCAN.", "No lower state came from starting with parallel spins."]}, "run_times": {"relaxation_and_ground_state": ["r²SCAN single point, 4 runs (2 atoms): from 3 s (500 k-points, spin-polarised) to 6 s (2,916 k-points, spin-polarised, light settings) on 4 vCPUs (AMD EPYC), summing to 19 s.", "r²SCAN relaxation, 2 runs (2 atoms, 5 steps): 6 s (4,000 k-points) and 10 s (9,826 k-points) on 4 vCPUs (AMD EPYC).", "r²SCAN single point with band energies (2 atoms, 2,048 k-points, bands at 338 k-points): 7 s on 4 vCPUs (AMD EPYC).", "Together these used 2.8 vCPU-minutes."]}}